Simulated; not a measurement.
{"formula": "K2AgAs", "space_group": "Cmcm", "property": "band gap", "method": {"name": "HSE06, without phonons or spin–orbit coupling, but for the values that name the coupling", "program": "dft", "known_error": "In our tests on 80 compounds of Cu or Ag, HSE06 missed the measured gap by 0.35 eV on average, and was usually too narrow."}, "notes": ["Coordinates of k are in the reciprocal axes of the conventional cell."], "structure": {"cell": {"a": 9.894, "b": 7.873, "c": 5.949}, "sites": [["K", "8g", 0.1713, 0.3577, 0.25], ["Ag", "4a", 0, 0, 0], ["As", "4c", 0, 0.7391, 0.25]], "relaxed_in": "r²SCAN+rVV10", "starting_structure": "a measured one from the Crystallography Open Database"}, "values": {"band_gap_eV": 1.82, "gap_type": "indirect", "valence_top_at": "zone-boundary point k = (1, 0, 0)", "conduction_bottom_at": "Γ", "least_direct_gap_eV": 1.97, "least_direct_gap_at": "Γ", "band_gap_with_spin_orbit_eV": 1.81}, "ground_state": {"method": "r²SCAN+rVV10", "program": "dft", "energy_above_hull_meV_per_atom": 0, "band_gap_eV": 1.47, "magnetic_order": "none"}, "notes_on_the_results": {"notes": ["The gap with spin–orbit coupling is HSE06's, less the 0.01 eV that the coupling takes from the gap in r²SCAN on this structure.", "The remaining notes are on the crystal's structure and ground state.", "The crystal's relaxation began in space group C222_1 with 8 atoms in the primitive cell, and ended within 0.03 Å of the higher symmetry of space group Cmcm."]}, "run_times": {"this_property": ["HSE06 single point with band energies (8 atoms, 105 k-points, bands at 4 k-points): 31 s on 16 vCPUs (AMD EPYC).", "r²SCAN single point, 2 runs (8 atoms): 7 s (36 k-points) and 10 s (180 k-points) on 4 vCPUs.", "r²SCAN single point with band energies, 2 runs (8 atoms, 36 k-points): 6 s (bands at 8 k-points) and 24 s (bands at 70 k-points) on 4 vCPUs (AMD EPYC).", "r²SCAN+SOC single point with band energies (8 atoms, 36 k-points, with a search for the band edges over many further k-points): 22 s on 16 vCPUs (AMD EPYC).", "Together these used 17 vCPU-minutes.", "Of these, the runs added for a study of the band edges with spin–orbit coupling (methods run: r²SCAN, r²SCAN+SOC) used 9.0 vCPU-minutes.", "A calculation may also rest on runs that weren't added for it."]}}